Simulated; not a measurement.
{"formula": "La2Pt4AgSn3", "space_group": "P-4m2", "property": "optical response and colour of a metal", "method": {"name": "r²SCAN", "program": "dft", "known_error": "In our tests on 21 metals, its reflectance near 633 nm missed the measured one by 4 percentage points in the median, but by 19 to 28 in copper, TiN and AuAl₂, and in an earlier test by 38 in VN."}, "notes": ["The spectrum is that of independent particles, without local fields or spin–orbit coupling. The free electrons' damping isn't calculated, but taken as 0.1 eV. The transitions between bands are smeared by 0.1 eV, and their lifetimes, which would smooth peaks and dips, are left out.", "A reflectance is a flat surface's at normal incidence, and the colour is that of its mirror reflection in daylight. They and ε are means over polarisations. The film is free-standing and has that mean ε, and the sunlight is AM1.5G. The sphere is far smaller than the wavelength, and a value for a range is a mean over photon energy. The dip is the lowest clear local minimum from 390 to 750 nm, and its place is only rough.", "r²SCAN misplaces the f levels of La, so the transitions from or to them are unreliable.", "The lowest plasmon is taken as the first energy at which ε₁ rises through zero with an ε₂ under 2, or under 5 if that zero is sharp. The strongest peak of energy loss can lie far higher. Over 8 eV ε₁ often grazes zero, so the plasmon can be many eV wide, and another zero could have counted. Its energy hasn't been tested against measurement."], "structure": {"cell": {"a": 4.551, "c": 10.817}, "sites": [["La", "2g", 0, 0.5, 0.254], ["Pt", "1a", 0, 0, 0], ["Pt", "1b", 0.5, 0.5, 0], ["Pt", "2g", 0, 0.5, 0.6351], ["Ag", "1c", 0.5, 0.5, 0.5], ["Sn", "1d", 0, 0, 0.5], ["Sn", "2g", 0, 0.5, 0.8731]], "relaxed_in": "r²SCAN", "starting_structure": "a calculated one from the Alexandria database"}, "values": {"unscreened_plasma_energy_of_free_electrons_eV": 4.06, "least_unscreened_plasma_energy_over_polarisations_eV": 2.8, "polarisation_of_plasmon_and_onset": "across c", "lowest_plasmon_eV": 11.59, "interband_onset_eV": null, "reflectance_percent": {"450 nm": 39, "550 nm": 48, "633 nm": 49, "650 nm": 49}, "permittivity_at_633_nm": {"ε1": 0.38, "ε2": 15}, "dip_in_reflectance": {"wavelength_nm": 430, "reflectance_percent": 38}, "interband_ε2": {"0.5 eV": 59, "0.75 eV": 44, "1 eV": 26, "1.25 eV": 20, "1.5 eV": 15, "2 eV": 15, "3 eV": 10, "5 eV": 7.0}, "colour_CIELAB": {"L*": 75, "a*": -1, "b*": 9, "C*": 9}, "sunlight_absorbed_by_an_opaque_piece_percent": 44, "daylight_through_a_10_nm_film_percent": 33, "width_of_hyperbolic_range_eV": 0.0, "absorption_of_a_small_sphere_in_water_um2_per_um3": {"400 to 700 nm": 20, "700 to 1350 nm": 7.5}, "mean_interband_ε2_from_800_to_2500_nm": 31}, "ground_state": {"method": "r²SCAN", "program": "dft", "energy_above_hull_meV_per_atom": 56, "magnetic_order": "none"}, "notes_on_the_results": {"notes": ["The free electrons' plasma energy is 4.06 eV (4.6 across c and 2.8 along c). The plasmon is given for light polarised across c, where the crystal conducts best. That polarisation's ε₁ first rises through zero at 1.55 eV, but with an ε₂ of 12 that is too damped to count as a plasmon. The lowest zero that is sharp, or has little loss, is the plasmon at 11.59 eV.", "For light polarised across c, the ε₂ of the transitions between bands is already over 1 at 0.3 eV, the lowest energy that is looked at, so no onset is given. A clear window, in which it stays under 1 just above the plasmon, is looked for only where the plasmon lies under 5 eV.", "At 633 nm, by axis, ε is 1.7 + 16i across c and −2.4 + 12i along c.", "The absorption of a small sphere of it in water has no strong, clear peak between 0.5 and 5 eV, but rises to 67 μm² per μm³ by 5 eV. The sphere's plasmon needs ε₁ near −3.5 and a small ε₂.", "From 1.55 eV to 2.05 eV, ε₁ is negative for one polarisation and positive for another, and that is the widest of several such stretches. But to count as hyperbolic it has to be larger in size than ε₂ in both, and no such range is 0.05 eV wide. Within that stretch it comes nearest at 1.64 eV, where ε is 3.1 + 14i across c and −11 + 14i along c."]}, "run_times": {"this_property": ["r²SCAN single point with independent-particle optics (10 atoms, 256 k-points, 128-point k-mesh for the optics, 189 bands, k·p interpolation between the k-points): 3.2 min on 4 vCPUs (AMD EPYC)."]}}